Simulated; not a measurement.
{"formula": "Zr5In2Si2", "space_group": "Cmce", "property": "electric field gradients and quadrupole couplings", "method": {"name": "r²SCAN", "program": "dft", "known_error": "In our tests on 74 crystals, 83 quadrupole couplings of various elements lay typically 10% from the measured ones, and within 25% four times in five, though small ones can be far off."}, "notes": ["The gradients are for atoms at rest. Vzz is the tensor's principal value of largest size. A coupling is the size of eQVzz/h, for the isotope's tabulated quadrupole moment Q (Stone, IAEA, INDC(NDS)-0833, 2021). A site's number counts its element's sites in the structure's order.", "Spin–orbit coupling is left out, which can move the gradients at and beside In. In our tests it moved some heavy elements' by next to nothing, and Bi's in Bi₂Se₃ by over half."], "caution": "Some of these results are doubtful; see the notes after them.", "values": {"sites": {"Zr1": {"Vzz_1e21_V_per_m2": 3.21, "asymmetry": 0.71, "isotope": "91Zr", "quadrupole_coupling_size_MHz": 13.7, "highest_NQR_line_MHz": 3.79}, "Zr2": {"Vzz_1e21_V_per_m2": 5.27, "asymmetry": 0.37, "isotope": "91Zr", "quadrupole_coupling_size_MHz": 22.4, "highest_NQR_line_MHz": 6.56}, "In": {"Vzz_1e21_V_per_m2": 13.6, "asymmetry": 0.19, "Vzz_axis": "at 89° to its shortest bond (to Zr)", "isotope": "115In", "quadrupole_coupling_size_MHz": 254, "highest_NQR_line_MHz": 42.3}, "Si": {"Vzz_1e21_V_per_m2": 1.59, "asymmetry": 0.29}}}, "structure": {"cell": {"a": 14.526, "b": 7.217, "c": 7.17}, "sites": [["Zr", "4a", 0, 0, 0], ["Zr", "16g", 0.1201, 0.1819, 0.3209], ["In", "8d", 0.2205, 0, 0], ["Si", "8f", 0, 0.1196, 0.6213]], "relaxed_in": "r²SCAN", "starting_structure": "a calculated one from the Alexandria database"}, "ground_state": {"method": "r²SCAN", "program": "dft", "energy_above_hull_meV_per_atom": 65, "magnetic_order": "none"}, "notes_on_the_results": {"notes": ["By Löwdin's projections, In's p orbital along the axis of Vzz holds 0.72 electrons, and the two across it 0.88 each on average. These counts move charge from anions to cations, so they compare only between sites with like neighbours, and to about 0.03 electron. In our tests an imbalance of under 0.2 electron followed the gradient poorly.", "At Zr1, Zr2 and Si, a coarser mesh of k-points may change the gradient by up to a quarter, or by 0.04 × 10²¹ V/m² where it is small."]}, "run_times": {"this_property": ["r²SCAN single point with electric field gradients, 2 runs (18 atoms): 14 s (256 k-points) and 35 s (640 k-points) on 16 vCPUs.", "r²SCAN single point (18 atoms, 256 k-points): 28 s on 16 vCPUs (Intel Xeon).", "Together these used 21 vCPU-minutes."]}}